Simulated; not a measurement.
{"formula": "BaPtBiSb", "space_group": "Cmcm", "property": "orbital make-up of the electronic states", "method": {"name": "r²SCAN+rVV10, with Löwdin's projections of the states", "program": "our DFT code", "known_error": "In our tests on 61 crystals, our DFT code and VASP agreed within 0.05 eV on a centre and 1 point on a share nine times in ten, but another choice of orbitals often changes a share by 10 to 60% of itself, and typically moves a centre by 0.1 eV, or by 0.3 for an early metal's d and 0.7 for a metal's p."}, "notes": ["Our DFT code projects the states on free atoms' orbitals, made orthogonal by Löwdin's method, and our own script averages over energy, so counts and shares are approximate.", "A shell's centre is the mean energy of the middle 80% of its filled states, over all its element's atoms, and its marks are the means around their 10% and 90% points. Its count includes its share of the bonds, so a formally empty shell has one too.", "Energies are from the Fermi level, and states are counted down to −12 eV, or −17 for Ba 5p, Bi 6s, Bi 6p, Sb 5s and Sb 5p. A shell may have gaps between its marks, so its centre is a mean and needn't be a level. Weight in a distant band can pull a mark far out, and the centre too.", "Densities of states are of both spins, and are converged to about 5%, except beside narrow peaks and in dips. Those at the Fermi level are averaged over about 0.1 eV, so beside a steep edge they take in its tail.", "The rest of the states lies in shells that aren't named, such as most elements' outer s, or in no orbital, as between the atoms. Most metals' empty p shells aren't projected on, so their neighbours' counts and shares take in part of that weight.", "The empty d shell of Ba is projected on for the shares, and not for the counts.", "The d shell of Ba is wide enough to take in part of the neighbours' states, so its weight at the Fermi level can be too high.", "These states are calculated without spin–orbit coupling, which would split Ba 5p, Bi 6p, Pt 5d and Sb 5p."], "structure": {"cell": {"a": 4.933, "b": 18.672, "c": 5.059}, "sites": [["Ba", "4c", 0, 0.1044, 0.25], ["Pt", "4c", 0, 0.3192, 0.25], ["Bi", "4c", 0, 0.7486, 0.25], ["Sb", "4c", 0, 0.4596, 0.25]], "relaxed_in": "r²SCAN+rVV10", "starting_structure": "a calculated one from the Open Quantum Materials Database"}, "values": {"filled_shells": {"Ba 5p": {"electrons_per_atom": 6.0, "centre_eV": -13.93, "lower_mark_eV": -14.1, "upper_mark_eV": -13.4}, "Pt 5d": {"electrons_per_atom": 9.2, "centre_eV": -3.35, "lower_mark_eV": -4.7, "upper_mark_eV": -1.7}, "Bi 6s": {"electrons_per_atom": 1.8, "centre_eV": -11.18, "lower_mark_eV": -12.7, "upper_mark_eV": -5.2}, "Bi 6p": {"electrons_per_atom": 3.5, "centre_eV": -3.34, "lower_mark_eV": -6.4, "upper_mark_eV": -0.7}, "Sb 5s": {"electrons_per_atom": 1.8, "centre_eV": -9.5, "lower_mark_eV": -11.1, "upper_mark_eV": -4.4}, "Sb 5p": {"electrons_per_atom": 3.9, "centre_eV": -2.9, "lower_mark_eV": -6.3, "upper_mark_eV": -0.7}}, "states_at_the_fermi_level_per_eV_per_atom": 0.3, "mean_states_per_eV_per_atom_in_ranges_from_the_fermi_level": {"−1.5 to 0 eV": 0.53, "−0.3 to 0 eV": 0.4, "0 to 0.3 eV": 0.29, "0 to 1.5 eV": 0.39}, "shares_at_the_fermi_level_percent": {"Sb 5p": 26, "Bi 6p": 25, "Pt 5d": 18, "Ba 5d": 16, "Sb 5s": 3, "Bi 6s": 3, "the rest": 8}, "states_at_the_fermi_level_per_eV_per_atom_of_its_element": {"Ba 5d": 0.19, "Pt 5d": 0.22, "Bi 6s": 0.033, "Bi 6p": 0.3, "Sb 5s": 0.033, "Sb 5p": 0.31}}, "ground_state": {"method": "r²SCAN+rVV10", "program": "our DFT code", "energy_above_hull_meV_per_atom": 35, "magnetic_order": "none"}, "notes_on_the_results": {"notes": ["Within 1.5 eV of the Fermi level the density of states, per eV and atom and averaged over about 0.1 eV, is highest (0.77) at −1.45 eV. Within 1.5 eV of the Fermi level it is lowest (0.28) at +0.15 eV.", "The remaining notes are on the crystal's structure and ground state.", "The crystal lies 35 meV per atom above another structure of this formula, one from OQMD in space group Cmcm too but with its atoms arranged differently."]}, "run_times": {"this_property": ["Our DFT code, r²SCAN+rVV10 single point with density of states, 2 runs (8 atoms, 448 k-points, 2,548-point k-mesh for the density of states): 27 to 35 s each on 16 vCPUs (AMD EPYC).", "Of these, the runs added for the analysis of the shells (methods run: r²SCAN+rVV10) used 9.3 vCPU-minutes.", "Of these, the runs added for the analysis of the Fermi level (methods run: r²SCAN+rVV10) used 7.2 vCPU-minutes.", "A calculation may also rest on runs that weren't added for it."]}}